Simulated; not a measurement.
{"material": "β-Al₀.₇₅Ga₁.₂₅O₃/β-Al₀.₅In₀.₅GaO₃ on β-Ga₂O₃(010)", "family": "junctions of β-Ga₂O₃'s alloys", "design": {"substrate": "beta-Ga2O3", "face": "010", "first": "beta-Al0.75Ga1.25O3", "second": "beta-Al0.5In0.5GaO3"}, "junction": "β-Al₀.₇₅Ga₁.₂₅O₃/β-Al₀.₅In₀.₅GaO₃ on β-Ga₂O₃(010)", "structure": "β-gallia", "substrate": "β-Ga₂O₃", "face": "(010)", "method": {"program": "dft", "version": "0.2.0 for most permittivities and relaxations of superlattices", "settings": "PAW at 520 eV. Each layer is relaxed in r²SCAN as a strained bulk crystal. Its band edges are those of a dielectric-dependent hybrid, which is PBE0 with its share of exact exchange set once to the inverse of the layer's electronic permittivity in r²SCAN. r²SCAN adds the shifts from a finer k-mesh and from spin–orbit coupling. The potentials at the atoms of an r²SCAN superlattice line up the two layers, whose middles are held while the interfaces relax, and the barriers are the mean of its two interfaces'."}, "check_against_measurements": {"summary": "The barrier for electrons was compared with 10 measured junctions of β-(Al,Ga)₂O₃ on β-Ga₂O₃ (Bhuiyan et al., 2020, 2021 and 2023; Wakabayashi et al., 2018), each a valence offset from photoemission plus measured gaps, with up to 52% Al, which was rounded to eighths. Its mean error was 0.07 eV in a value and 0.12 eV in a change between two junctions, but nine of the ten come from one laboratory and are uncertain by 0.15 to 0.2 eV, and four are on (100), which isn't offered here since its calculated value depends by up to 0.2 eV on where the alloy's cell is cut. The barrier for holes, on which the type of alignment rests, failed its check, and the face's effect, alloys with In or more Al, other substrates and the gaps are unchecked.", "properties": {"barrier for electrons": {"bar": "met", "least_change_taken_as_resolved": "0.2 eV"}}, "failed": {"barrier for holes": "an error in a change of 0.133 eV, against a bar of 0.06 and 0.125 for predicting no change"}}, "warnings": "An alloy is one small ordered cell, the interfaces are undoped, and the atoms don't vibrate. Whether a layer could be grown, or would relax its strain, separate or take another structure, is untested.", "definitions": "The barrier for electrons is the second layer's conduction edge less the first's, and that for holes is the first's valence edge less the second's. Of the four methods, the last is the result, and the only one that the check against measurements speaks of. The substrate only sets the lattice in the plane. Strain is positive under tension, against a lattice that in an alloy is interpolated linearly between calculated ones.", "barriers_from_the_first_layer_into_the_second_eV": {"r²SCAN": {"electrons": -0.795, "holes": -0.068}, "HSE06": {"electrons": -0.82, "holes": -0.117}, "dielectric-dependent hybrid": {"electrons": -0.879, "holes": -0.212}, "that hybrid with spin–orbit coupling": {"electrons": -0.878, "holes": -0.212}}, "calculated_alignment": "straddling (type I)", "layers": [{"material": "β-Al₀.₇₅Ga₁.₂₅O₃", "is_an_ordered_model_of_an_alloy": true, "strains_along_the_cell_vectors_in_the_plane_percent": [1.24, 1.39], "principal_strains_in_the_plane_percent": [1.22, 1.45], "strain_along_the_growth_percent": -1.25, "mean_bonds_A": {"Al–O": 1.943, "Ga–O": 1.996, "Ga–O in tetrahedra": 1.851}, "electronic_permittivity_r2scan": 3.47, "share_of_exact_exchange": 0.288, "orbitals_of_the_edges_r2scan": {"valence": {"O 2p": 0.985, "Ga 4p": 0.005}, "conduction": {"O 2s": 0.302, "O 2p": 0.054, "Al 3s": 0.13, "Ga 4s": 0.495, "Ga 4p": 0.018}}, "gap_eV": {"r²SCAN": 3.505, "HSE06": 4.651, "dielectric-dependent hybrid": 5.781, "that hybrid with spin–orbit coupling": 5.781}, "structure_before_relaxing_A": {"symbols": ["O", "O", "O", "O", "O", "O", "O", "O", "O", "O", "O", "O", "Al", "Al", "Al", "Ga", "Ga", "Ga", "Ga", "Ga"], "cell": [[5.809, 0.0, 0.0], [-2.925066, 11.899769, 0.0], [0.0, 0.0, 2.967325]], "positions": [[0.156354, 1.963462, 0.0], [2.764431, 2.05866, 0.0], [0.04208, 5.902285, 0.0], [2.841854, 5.997484, 0.0], [0.119503, 9.841109, 0.0], [2.72758, 9.936307, 0.0], [4.304387, 0.047599, 1.483662], [1.582036, 3.891225, 1.483662], [4.190113, 3.986423, 1.483662], [-1.306179, 7.913346, 1.483662], [1.301898, 8.008545, 1.483662], [-1.420453, 11.85217, 1.483662], [2.990452, 4.045922, 0.0], [-0.106518, 7.853848, 0.0], [1.356015, 1.903963, 1.483662], [1.527919, 9.995806, 1.483662], [4.354899, 1.070979, 0.0], [-1.470965, 10.82879, 0.0], [-0.008432, 4.878905, 1.483662], [2.892366, 7.020864, 1.483662]]}, "structure_after_relaxing_A": {"symbols": ["O", "O", "O", "O", "O", "O", "O", "O", "O", "O", "O", "O", "Al", "Al", "Al", "Ga", "Ga", "Ga", "Ga", "Ga"], "cell": [[5.809, 0.0, 0.0], [-2.925066, 11.899769, 0.0], [0.0, 0.0, 2.95376]], "positions": [[0.21836, 1.962715, 0.0], [2.754704, 2.111545, -0.0], [0.033759, 5.935364, -0.0], [2.833933, 5.91884, 0.0], [0.085036, 9.783703, 0.0], [2.744145, 9.946777, -0.0], [4.305986, 0.058262, 1.47688], [1.589529, 3.864084, 1.47688], [4.138182, 4.002829, 1.47688], [-1.268801, 7.844284, 1.47688], [1.271935, 7.977441, 1.47688], [-1.406892, 11.941722, 1.47688], [2.953981, 4.054633, -0.0], [-0.094406, 7.811038, 0.0], [1.396392, 1.922382, 1.47688], [1.501408, 10.006443, 1.47688], [4.375224, 1.144055, -0.0], [-1.46109, 10.853336, -0.0], [-0.026263, 4.848927, 1.47688], [2.89422, 7.009311, 1.47688]]}}, {"material": "β-Al₀.₅In₀.₅GaO₃", "is_an_ordered_model_of_an_alloy": true, "strains_along_the_cell_vectors_in_the_plane_percent": [-0.99, -2.02], "principal_strains_in_the_plane_percent": [-2.65, -0.72], "strain_along_the_growth_percent": 1.16, "mean_bonds_A": {"In–O": 2.128, "Al–O": 1.963, "Ga–O in tetrahedra": 1.84}, "electronic_permittivity_r2scan": 3.62, "share_of_exact_exchange": 0.276, "orbitals_of_the_edges_r2scan": {"valence": {"O 2p": 0.985, "Ga 3d": 0.01}, "conduction": {"O 2s": 0.281, "O 2p": 0.092, "In 5s": 0.213, "In 5p": 0.013, "Al 3s": 0.073, "Ga 4s": 0.316, "Ga 4p": 0.01}}, "gap_eV": {"r²SCAN": 2.641, "HSE06": 3.714, "dielectric-dependent hybrid": 4.69, "that hybrid with spin–orbit coupling": 4.691}, "structure_before_relaxing_A": {"symbols": ["O", "O", "O", "O", "O", "O", "O", "O", "O", "O", "O", "O", "In", "In", "Al", "Al", "Ga", "Ga", "Ga", "Ga"], "cell": [[5.809, 0.0, 0.0], [-2.925066, 11.899769, 0.0], [0.0, 0.0, 3.131851]], "positions": [[0.156354, 1.963462, 0.0], [2.764431, 2.05866, 0.0], [0.04208, 5.902285, 0.0], [2.841854, 5.997484, 0.0], [0.119503, 9.841109, 0.0], [2.72758, 9.936307, 0.0], [4.304387, 0.047599, 1.565926], [1.582036, 3.891225, 1.565926], [4.190113, 3.986423, 1.565926], [-1.306179, 7.913346, 1.565926], [1.301898, 8.008545, 1.565926], [-1.420453, 11.85217, 1.565926], [2.990452, 4.045922, 0.0], [-0.106518, 7.853848, 0.0], [1.356015, 1.903963, 1.565926], [1.527919, 9.995806, 1.565926], [4.354899, 1.070979, 0.0], [-1.470965, 10.82879, 0.0], [-0.008432, 4.878905, 1.565926], [2.892366, 7.020864, 1.565926]]}, "structure_after_relaxing_A": {"symbols": ["O", "O", "O", "O", "O", "O", "O", "O", "O", "O", "O", "O", "In", "In", "Al", "Al", "Ga", "Ga", "Ga", "Ga"], "cell": [[5.809, 0.0, 0.0], [-2.925066, 11.899769, 0.0], [0.0, 0.0, 3.135835]], "positions": [[0.190585, 1.823605, 0.0], [2.680949, 1.862334, 0.0], [0.062675, 5.76862, 0.0], [2.821259, 6.131149, 0.0], [0.202985, 10.037435, 0.0], [2.693349, 10.076164, 0.0], [4.340293, 0.046621, 1.567917], [1.477548, 3.692052, 1.567917], [4.28986, 3.853941, 1.567917], [-1.405926, 8.045828, 1.567917], [1.406386, 8.207717, 1.567917], [-1.456359, 11.853148, 1.567917], [2.943227, 3.998786, 0.0], [-0.059293, 7.900984, 0.0], [1.302342, 1.763107, 1.567917], [1.581592, 10.136662, 1.567917], [4.345082, 1.014422, 0.0], [-1.461148, 10.885347, 0.0], [0.007093, 4.787312, 1.567917], [2.876841, 7.112457, 1.567917]]}}], "superlattice": {"thicknesses_A": {"β-Al₀.₅In₀.₅GaO₃": 11.0, "β-Al₀.₇₅Ga₁.₂₅O₃": 10.3}, "atoms_held": [2, 5, 9, 12, 16, 19, 22, 25, 29, 32, 36, 39, 44, 47, 50, 53, 58, 61, 64, 67, 71, 74, 78, 81, 85, 88, 93, 96, 100, 103, 107, 110, 113, 116, 121, 124, 127, 130, 135, 138], "structure_before_relaxing_A": {"symbols": ["O", "O", "O", "O", "O", "O", "O", "O", "O", "O", "O", "O", "O", "O", "O", "O", "O", "O", "O", "O", "O", "O", "O", "O", "O", "O", "O", "O", "O", "O", "O", "O", "O", "O", "O", "O", "O", "O", "O", "O", "O", "O", "In", "In", "In", "In", "In", "In", "In", "Al", "Al", "Al", "Al", "Al", "Al", "Al", "Ga", "Ga", "Ga", "Ga", "Ga", "Ga", "Ga", "Ga", "Ga", "Ga", "Ga", "Ga", "Ga", "Ga", "O", "O", "O", "O", "O", "O", "O", "O", "O", "O", "O", "O", "O", "O", "O", "O", "O", "O", "O", "O", "O", "O", "O", "O", "O", "O", "O", "O", "O", "O", "O", "O", "O", "O", "O", "O", "O", "O", "O", "O", "O", "O", "Al", "Al", "Al", "Al", "Al", "Al", "Al", "Al", "Al", "Al", "Al", "Ga", "Ga", "Ga", "Ga", "Ga", "Ga", "Ga", "Ga", "Ga", "Ga", "Ga", "Ga", "Ga", "Ga", "Ga", "Ga", "Ga"], "cell": [[5.809, 0.0, 0.0], [-2.925066, 11.899769, 0.0], [0.0, 0.0, 21.313583]], "positions": [[0.190585, 1.823605, 0.0], [0.190585, 1.823605, 3.135835], [0.190585, 1.823605, 6.27167], [0.190585, 1.823605, 9.407505], [2.680949, 1.862334, 3.135835], [2.680949, 1.862334, 6.27167], [2.680949, 1.862334, 9.407505], [0.062675, 5.76862, 0.0], [0.062675, 5.76862, 3.135835], [0.062675, 5.76862, 6.27167], [0.062675, 5.76862, 9.407505], [2.821259, 6.131149, 3.135835], [2.821259, 6.131149, 6.27167], [2.821259, 6.131149, 9.407505], [0.202985, 10.037435, 0.0], [0.202985, 10.037435, 3.135835], [0.202985, 10.037435, 6.27167], [0.202985, 10.037435, 9.407505], [2.693349, 10.076164, 3.135835], [2.693349, 10.076164, 6.27167], [2.693349, 10.076164, 9.407505], [4.340293, 0.046621, 1.567917], [4.340293, 0.046621, 4.703752], [4.340293, 0.046621, 7.839587], [1.477548, 3.692052, 1.567917], [1.477548, 3.692052, 4.703752], [1.477548, 3.692052, 7.839587], [1.477548, 3.692052, 10.975422], [4.28986, 3.853941, 1.567917], [4.28986, 3.853941, 4.703752], [4.28986, 3.853941, 7.839587], [-1.405926, 8.045828, 1.567917], [-1.405926, 8.045828, 4.703752], [-1.405926, 8.045828, 7.839587], [-1.405926, 8.045828, 10.975422], [1.406386, 8.207717, 1.567917], [1.406386, 8.207717, 4.703752], [1.406386, 8.207717, 7.839587], [-1.456359, 11.853148, 1.567917], [-1.456359, 11.853148, 4.703752], [-1.456359, 11.853148, 7.839587], [-1.456359, 11.853148, 10.975422], [2.943227, 3.998786, 0.0], [2.943227, 3.998786, 3.135835], [2.943227, 3.998786, 6.27167], [2.943227, 3.998786, 9.407505], [-0.059293, 7.900984, 3.135835], [-0.059293, 7.900984, 6.27167], [-0.059293, 7.900984, 9.407505], [1.302342, 1.763107, 1.567917], [1.302342, 1.763107, 4.703752], [1.302342, 1.763107, 7.839587], [1.581592, 10.136662, 1.567917], [1.581592, 10.136662, 4.703752], [1.581592, 10.136662, 7.839587], [1.581592, 10.136662, 10.975422], [4.345082, 1.014422, 0.0], [4.345082, 1.014422, 3.135835], [4.345082, 1.014422, 6.27167], [4.345082, 1.014422, 9.407505], [-1.461148, 10.885347, 3.135835], [-1.461148, 10.885347, 6.27167], [-1.461148, 10.885347, 9.407505], [0.007093, 4.787312, 1.567917], [0.007093, 4.787312, 4.703752], [0.007093, 4.787312, 7.839587], [2.876841, 7.112457, 1.567917], [2.876841, 7.112457, 4.703752], [2.876841, 7.112457, 7.839587], [2.876841, 7.112457, 10.975422], [0.21836, 1.962715, 12.452302], [0.21836, 1.962715, 15.406062], [0.21836, 1.962715, 18.359822], [2.754704, 2.111545, 12.452302], [2.754704, 2.111545, 15.406062], [2.754704, 2.111545, 18.359822], [2.754704, 2.111545, 0.0], [0.033759, 5.935364, 12.452302], [0.033759, 5.935364, 15.406062], [0.033759, 5.935364, 18.359822], [2.833933, 5.91884, 12.452302], [2.833933, 5.91884, 15.406062], [2.833933, 5.91884, 18.359822], [2.833933, 5.91884, 0.0], [0.085036, 9.783703, 12.452302], [0.085036, 9.783703, 15.406062], [0.085036, 9.783703, 18.359822], [2.744145, 9.946777, 12.452302], [2.744145, 9.946777, 15.406062], [2.744145, 9.946777, 18.359822], [2.744145, 9.946777, 0.0], [4.305986, 0.058262, 10.975422], [4.305986, 0.058262, 13.929182], [4.305986, 0.058262, 16.882942], [4.305986, 0.058262, 19.836702], [1.589529, 3.864084, 13.929182], [1.589529, 3.864084, 16.882942], [1.589529, 3.864084, 19.836702], [4.138182, 4.002829, 10.975422], [4.138182, 4.002829, 13.929182], [4.138182, 4.002829, 16.882942], [4.138182, 4.002829, 19.836702], [-1.268801, 7.844284, 13.929182], [-1.268801, 7.844284, 16.882942], [-1.268801, 7.844284, 19.836702], [1.271935, 7.977441, 10.975422], [1.271935, 7.977441, 13.929182], [1.271935, 7.977441, 16.882942], [1.271935, 7.977441, 19.836702], [1.518174, 0.041953, 13.929182], [1.518174, 0.041953, 16.882942], [1.518174, 0.041953, 19.836702], [2.953981, 4.054633, 12.452302], [2.953981, 4.054633, 15.406062], [2.953981, 4.054633, 18.359822], [-0.094406, 7.811038, 12.452302], [-0.094406, 7.811038, 15.406062], [-0.094406, 7.811038, 18.359822], [-0.094406, 7.811038, 0.0], [1.396392, 1.922382, 10.975422], [1.396392, 1.922382, 13.929182], [1.396392, 1.922382, 16.882942], [1.396392, 1.922382, 19.836702], [1.501408, 10.006443, 13.929182], [1.501408, 10.006443, 16.882942], [1.501408, 10.006443, 19.836702], [4.375224, 1.144055, 12.452302], [4.375224, 1.144055, 15.406062], [4.375224, 1.144055, 18.359822], [-1.46109, 10.853336, 12.452302], [-1.46109, 10.853336, 15.406062], [-1.46109, 10.853336, 18.359822], [-1.46109, 10.853336, 0.0], [-0.026263, 4.848927, 10.975422], [-0.026263, 4.848927, 13.929182], [-0.026263, 4.848927, 16.882942], [-0.026263, 4.848927, 19.836702], [2.89422, 7.009311, 13.929182], [2.89422, 7.009311, 16.882942], [2.89422, 7.009311, 19.836702]]}, "structure_after_relaxing_A": {"symbols": ["O", "O", "O", "O", "O", "O", "O", "O", "O", "O", "O", "O", "O", "O", "O", "O", "O", "O", "O", "O", "O", "O", "O", "O", "O", "O", "O", "O", "O", "O", "O", "O", "O", "O", "O", "O", "O", "O", "O", "O", "O", "O", "In", "In", "In", "In", "In", "In", "In", "Al", "Al", "Al", "Al", "Al", "Al", "Al", "Ga", "Ga", "Ga", "Ga", "Ga", "Ga", "Ga", "Ga", "Ga", "Ga", "Ga", "Ga", "Ga", "Ga", "O", "O", "O", "O", "O", "O", "O", "O", "O", "O", "O", "O", "O", "O", "O", "O", "O", "O", "O", "O", "O", "O", "O", "O", "O", "O", "O", "O", "O", "O", "O", "O", "O", "O", "O", "O", "O", "O", "O", "O", "O", "O", "Al", "Al", "Al", "Al", "Al", "Al", "Al", "Al", "Al", "Al", "Al", "Ga", "Ga", "Ga", "Ga", "Ga", "Ga", "Ga", "Ga", "Ga", "Ga", "Ga", "Ga", "Ga", "Ga", "Ga", "Ga", "Ga"], "cell": [[5.809, 0.0, 0.0], [-2.925066, 11.899769, 0.0], [0.0, 0.0, 21.313583]], "positions": [[0.187914, 1.885174, 0.067108], [0.186789, 1.82413, 3.151877], [0.190585, 1.823605, 6.27167], [0.186946, 1.876357, 9.391696], [2.68257, 1.889809, 3.135849], [2.680949, 1.862334, 6.27167], [2.694494, 1.908518, 9.412352], [0.053036, 5.956623, 0.0588], [0.101981, 5.787758, 3.168619], [0.062675, 5.76862, 6.27167], [0.035258, 5.725791, 9.390954], [2.879386, 6.186711, 3.113925], [2.821259, 6.131149, 6.27167], [2.834692, 6.167875, 9.38849], [0.114822, 9.844046, 0.078622], [0.191066, 10.020071, 3.133461], [0.202985, 10.037435, 6.27167], [0.182316, 9.996354, 9.414555], [2.694382, 10.02776, 3.140805], [2.693349, 10.076164, 6.27167], [2.689246, 10.034559, 9.384734], [4.313647, 0.012212, 1.601357], [4.340293, 0.046621, 4.703752], [4.335724, 0.035682, 7.837921], [1.488206, 3.744349, 1.576711], [1.477548, 3.692052, 4.703752], [1.499153, 3.700453, 7.850739], [1.540623, 3.785954, 11.062436], [4.339092, 3.893089, 1.57488], [4.28986, 3.853941, 4.703752], [4.282493, 3.838554, 7.854559], [-1.283789, 7.967892, 1.380588], [-1.405926, 8.045828, 4.703752], [-1.400399, 8.059453, 7.855368], [-1.335201, 7.918758, 11.146627], [1.333921, 8.150419, 1.468146], [1.406386, 8.207717, 4.703752], [1.38226, 8.201207, 7.853819], [-1.452287, 11.876062, 1.598109], [-1.456359, 11.853148, 4.703752], [-1.455498, 11.867315, 7.836897], [-1.432251, 11.901663, 10.917566], [2.997804, 4.045232, -0.004015], [2.955494, 4.047448, 3.123777], [2.943227, 3.998786, 6.27167], [2.977519, 4.05385, 9.461176], [-0.085043, 7.887199, 3.093325], [-0.059293, 7.900984, 6.27167], [-0.096635, 7.844209, 9.463036], [1.316651, 1.809565, 1.610162], [1.302342, 1.763107, 4.703752], [1.313984, 1.789035, 7.829407], [1.524247, 10.079125, 1.615583], [1.581592, 10.136662, 4.703752], [1.567701, 10.114165, 7.824166], [1.51952, 10.07228, 10.898779], [4.356869, 1.044597, 0.086035], [4.337003, 1.027901, 3.146062], [4.345082, 1.014422, 6.27167], [4.351643, 1.029672, 9.383166], [-1.476029, 10.883343, 3.144334], [-1.461148, 10.885347, 6.27167], [-1.474477, 10.878939, 9.384778], [0.035917, 4.881433, 1.561352], [0.007093, 4.787312, 4.703752], [0.008652, 4.765238, 7.825151], [2.903277, 7.184775, 1.543528], [2.876841, 7.112457, 4.703752], [2.872209, 7.135284, 7.82685], [2.874846, 7.0689, 11.005383], [0.217527, 1.898208, 12.426561], [0.21836, 1.962715, 15.406062], [0.2225, 1.904913, 18.363877], [2.751751, 2.07232, 12.459109], [2.754704, 2.111545, 15.406062], [2.750385, 2.093719, 18.363387], [2.693392, 1.915474, 0.058208], [0.058414, 5.971906, 12.433508], [0.033759, 5.935364, 15.406062], [0.065838, 5.981584, 18.340759], [2.814909, 5.901404, 12.430663], [2.833933, 5.91884, 15.406062], [2.838933, 5.941255, 18.390282], [2.824932, 6.118779, 0.069359], [0.106155, 9.826088, 12.412668], [0.085036, 9.783703, 15.406062], [0.089247, 9.794269, 18.359105], [2.697793, 10.012945, 12.365863], [2.744145, 9.946777, 15.406062], [2.737852, 9.93721, 18.386167], [2.69627, 10.014639, 0.134033], [4.312491, 0.023426, 10.927575], [4.302912, 0.064102, 13.925195], [4.305986, 0.058262, 16.882942], [4.298185, 0.050789, 19.858454], [1.582052, 3.85604, 13.928419], [1.589529, 3.864084, 16.882942], [1.531472, 3.820666, 19.735724], [4.213958, 3.946679, 11.150075], [4.140935, 4.016509, 13.95632], [4.138182, 4.002829, 16.882942], [4.256993, 3.985291, 19.651334], [-1.272988, 7.849375, 13.95332], [-1.268801, 7.844284, 16.882942], [-1.235529, 7.886608, 19.827434], [1.337386, 8.107812, 11.065584], [1.279299, 7.988601, 13.932845], [1.271935, 7.977441, 16.882942], [1.277966, 8.023965, 19.8564], [1.509886, 0.016897, 13.912837], [1.518174, 0.041953, 16.882942], [1.487655, -0.012394, 19.87422], [2.943696, 4.011012, 12.511131], [2.953981, 4.054633, 15.406062], [2.951711, 4.044215, 18.31455], [-0.075282, 7.869742, 12.510044], [-0.094406, 7.811038, 15.406062], [-0.082663, 7.849291, 18.339728], [-0.061066, 7.89492, -0.019358], [1.352421, 1.841018, 10.915451], [1.38821, 1.888398, 13.911972], [1.396392, 1.922382, 16.882942], [1.350235, 1.850776, 19.866343], [1.513168, 10.03453, 13.901329], [1.501408, 10.006443, 16.882942], [1.51459, 10.038809, 19.893776], [4.365132, 1.107845, 12.41225], [4.375224, 1.144055, 15.406062], [4.36462, 1.132809, 18.373721], [-1.470735, 10.842324, 12.414137], [-1.46109, 10.853336, 15.406062], [-1.465964, 10.848744, 18.365868], [-1.469807, 10.841999, 0.080346], [-0.004296, 4.817705, 11.002354], [-0.025206, 4.866168, 13.916075], [-0.026263, 4.848927, 16.882942], [0.015701, 4.917646, 19.823014], [2.896202, 6.998059, 13.919433], [2.89422, 7.009311, 16.882942], [2.915794, 7.093992, 19.832875]]}}, "run_times": ["r²SCAN relaxation of a strained layer in the DFT code, 2 runs (20 atoms): 29 to 41 s each on 16 vCPUs (AMD EPYC).", "r²SCAN bands and permittivity of a strained layer in the DFT code, 2 runs (20 atoms): 255 to 294 s each on 16 vCPUs (AMD EPYC).", "r²SCAN, HSE06, dielectric-dependent hybrid and spin–orbit levels of a strained layer in the DFT code, 2 runs (20 atoms): 62 to 111 s each on 16 vCPUs (AMD EPYC, Intel Xeon).", "r²SCAN relaxation of the superlattice (140 atoms): 124 s on 16 vCPUs (AMD EPYC)."]}